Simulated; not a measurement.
{"material": "amorphous SiO₂/largely crystalline HfO₂ with an oxide layer of 50% Ga and 50% V", "family": "dipole layers between amorphous silica and largely crystalline hafnia", "design": {"dopant": "V", "codopant": "Ga", "share": 50}, "added_cations_1e14_per_cm2": {"Ga": 3.63, "V": 3.63}, "method": "Learned potentials made this structure. NEP89 quenched the two films, and PET-MAD relaxed them, and then, with every mass set to 25 u, melted the middle of the stack at 5000 K, held it at 3200 K for 4.5 ps, cooled it to 1400 K in 9 ps and then to 100 K, and relaxed it. r²SCAN at 500 eV (PAW, Γ point, dipole correction) then relaxed it for up to 12 steps, towards 0.12 eV/Å. Atoms tagged 0 stayed where the potentials put them, and those tagged 2 moved as one body. The undoped stacks' and crystalline oxides' values were calculated beforehand in the DFT code, with the same PAW files. A threshold shift is the vacuum step of a blank, which is the same stack with a layer of HfO₂, less this stack's.", "check_against_measurements": "This method missed its check: for six elements, differences between mean shifts were 0.32 V off, where 0.25 was allowed and predicting no change gives 0.44. That supports a large change's direction, and not its size. The other quantities are unchecked. No measured shift was compared for Ga. No measured shift was compared for V.", "limits": "There is no silicon channel, gate metal or fixed charge, and the layer was put at the interface by hand. The potentials have no explicit long-range electrostatics. PET-MAD's energies favour large dipoles more than r²SCAN's do, so it probably exaggerates differences between layers. The slab's free faces can set its gap. The melt's height is fixed by an assumed volume for each oxide, which the added thickness mostly repeats.", "note": "This is one small glass. Its step scatters from glass to glass by 0.6 to 1.2 V, depending on the layer, so only the mean of many is a prediction. A state's shares are as the DFT code divides it among the atoms, and another division would give other shares.", "zero_of_the_shifts": "The blank only adds HfO₂ to HfO₂, which should shift nothing, yet its vacuum step lies 0.26 ± 0.05 V from that of the stack with no layer, for an unknown cause. So the zero of these shifts is unsure by about that much, and those from the blank were mostly more negative than the measured ones. This layer's mean shift is negative from the blank and positive from the stack with no layer, so the calculation doesn't show which way it moves a threshold.", "threshold_shift_of_all_cells_V": {"mean": -0.063, "standard_error": 0.073, "cells": 124, "mean_from_the_stack_with_no_layer": 0.216}, "r2SCAN": {"vacuum_step_hafnia_less_silica_eV": -1.469, "slab_gap_eV": 1.714, "highest_filled_state_shares": {"O": 0.95, "Si": 0.0, "Hf": 0.05, "V": 0.0, "Ga": 0.0}, "lowest_empty_state_shares": {"O": 0.26, "Si": 0.0, "Hf": 0.02, "V": 0.72, "Ga": 0.0}, "threshold_shift_V": 0.007, "largest_force_left_eV_per_angstrom": 0.077, "dopants": {"Ga": {"effective_coordination_number": 3.95, "oxygen_bond_angstrom": 1.844, "share_of_its_oxygens_on_Si": 0.27, "share_of_its_oxygens_on_Hf": 0.6}, "V": {"effective_coordination_number": 4.27, "oxygen_bond_angstrom": 1.763, "share_of_its_oxygens_on_Si": 0.17, "share_of_its_oxygens_on_Hf": 0.78}}, "Si_O_Si_bridges": 43, "oxygens_on_one_Si": 10, "O_O_bonds": 0}, "structure_from_the_learned_potentials": {"cell_angstrom": [10.5, 10.5, 29.0], "elements": "O Si O O O O O O O O O O O Si Si Si O O Si Si O O O O Si Si O Si Si O Si O Si O O O O Si O Si Si O O O Si O O O O O Si O O O O O O O Si O Si O Si O O Si Si Si Si O O O Hf O O Hf Hf O O O O O O O O O O O O Hf O O O Hf O Hf O O O O O O Hf O Hf O O Hf Hf Hf O O Hf O O O Hf Hf O O O O Hf O Hf Hf O Hf O Hf O Hf O O Hf Hf O O O Hf O O O Hf O O O O V O Ga Ga O V Ga O O V O O O Ga O O O O V O", "tags": "011001110001000011001101111100011001001110000010100101100001111000110011111211222221112122211112112122211122112122221122112121221122211222111212111111111111111111111111", "positions_angstrom": [[9.02, 7.674, 5.906], [9.993, 1.546, 15.141], [3.169, 7.91, 10.745], [6.569, 7.898, 8.516], [5.704, 0.952, 7.557], [2.291, 6.458, 13.792], [3.025, 1.762, 14.551], [2.605, 1.666, 9.627], [7.184, 9.766, 5.968], [5.627, 4.313, 5.34], [6.888, 3.154, 7.224], [2.025, 4.296, 10.295], [9.786, 10.264, 5.865], [10.114, 6.482, 6.244], [3.222, 9.884, 6.186], [6.782, 3.162, 5.596], [9.378, 3.03, 15.433], [4.102, 8.29, 13.085], [4.653, 4.762, 6.605], [9.652, 3.538, 5.88], [5.603, 6.049, 10.185], [3.905, 0.123, 18.967], [3.261, 10.345, 7.738], [5.896, 2.688, 9.58], [5.933, 5.627, 11.708], [1.99, 7.833, 9.615], [1.677, 9.443, 9.506], [7.931, 8.004, 12.048], [9.175, 4.836, 8.502], [6.327, 1.685, 5.106], [5.993, 0.391, 6.034], [7.022, 10.19, 9.854], [3.509, 9.119, 11.81], [0.166, 2.249, 5.739], [3.303, 5.57, 6.181], [1.252, 9.677, 17.949], [5.41, 5.811, 7.571], [2.508, 6.942, 6.598], [6.311, 1.41, 11.803], [5.662, 2.761, 11.171], [7.707, 8.866, 9.199], [2.224, 7.022, 8.19], [3.272, 8.268, 6.106], [9.987, 6.098, 7.836], [8.67, 9.215, 6.396], [1.891, 0.118, 5.565], [8.364, 8.056, 10.464], [4.352, 3.371, 7.442], [0.344, 5.216, 12.231], [10.084, 5.055, 5.434], [0.534, 0.724, 6.268], [9.92, 4.558, 9.908], [1.067, 7.062, 5.886], [4.715, 9.979, 11.144], [6.404, 4.072, 11.774], [8.748, 9.251, 8.018], [8.274, 3.358, 5.024], [9.363, 3.619, 7.464], [5.638, 2.512, 8.031], [4.074, 2.923, 11.381], [6.274, 10.36, 11.292], [4.682, 6.778, 15.003], [0.716, 5.224, 10.616], [4.597, 10.316, 5.466], [0.81, 0.624, 7.898], [6.348, 6.304, 8.771], [2.554, 2.822, 10.807], [3.893, 6.783, 13.58], [2.168, 0.381, 8.787], [7.698, 5.417, 8.766], [7.016, 9.344, 12.325], [0.909, 6.8, 10.29], [2.285, 3.131, 16.144], [4.056, 5.597, 19.502], [5.961, 3.959, 17.709], [1.988, 0.672, 23.543], [5.523, 4.264, 19.673], [1.468, 6.324, 19.376], [3.737, 7.071, 23.975], [3.737, 9.878, 23.915], [7.236, 9.88, 23.923], [7.239, 1.821, 23.973], [3.738, 4.628, 23.92], [6.002, 9.069, 17.818], [7.328, 3.42, 20.344], [5.814, 6.679, 17.186], [8.978, 4.675, 21.967], [7.793, 8.028, 15.743], [8.986, 7.396, 22.159], [8.987, 0.674, 23.545], [5.486, 9.923, 21.962], [6.818, 1.055, 17.488], [4.581, 5.692, 12.618], [7.518, 2.684, 16.456], [3.257, 7.815, 17.558], [1.988, 5.923, 23.547], [0.126, 3.788, 20.244], [0.283, 9.031, 20.315], [8.977, 9.924, 21.961], [7.759, 0.747, 19.936], [7.236, 4.631, 23.929], [5.487, 4.675, 21.966], [5.489, 0.673, 23.547], [0.742, 1.229, 16.215], [6.015, 0.273, 19.193], [5.487, 10.151, 15.487], [3.737, 1.819, 23.973], [0.238, 3.259, 22.447], [2.094, 9.884, 19.833], [1.95, 4.53, 19.828], [1.985, 4.67, 21.965], [10.093, 6.022, 14.969], [3.74, 8.508, 22.444], [1.988, 2.144, 22.156], [5.488, 7.396, 22.162], [1.985, 9.919, 21.96], [4.598, 8.345, 16.372], [8.931, 9.72, 19.85], [0.235, 9.878, 23.913], [0.238, 7.071, 23.973], [3.473, 8.489, 20.318], [8.593, 9.186, 17.933], [0.238, 8.508, 22.443], [7.133, 5.832, 19.546], [7.238, 3.264, 22.45], [8.774, 4.577, 19.769], [7.239, 7.072, 23.976], [3.738, 3.26, 22.447], [1.974, 1.388, 19.659], [7.393, 9.895, 16.342], [0.239, 1.819, 23.972], [8.986, 5.925, 23.55], [5.49, 2.146, 22.161], [2.818, 9.563, 15.72], [5.564, 4.998, 16.063], [5.489, 5.924, 23.551], [8.988, 2.148, 22.159], [0.236, 4.629, 23.918], [8.565, 0.798, 15.546], [7.362, 7.39, 18.268], [2.424, 3.399, 18.183], [1.988, 7.393, 22.158], [3.625, 3.32, 20.346], [7.237, 8.513, 22.447], [5.896, 2.695, 15.295], [0.548, 4.45, 16.834], [1.575, 2.387, 11.959], [0.133, 8.919, 15.539], [9.433, 4.839, 16.69], [3.627, 1.731, 17.02], [4.62, 1.32, 15.424], [1.854, 1.107, 13.191], [7.651, 4.749, 15.856], [3.447, 1.93, 18.884], [9.346, 7.761, 14.808], [0.096, 1.044, 13.77], [5.233, 2.106, 19.298], [0.869, 5.44, 13.846], [7.398, 8.483, 20.132], [3.685, 4.402, 15.847], [9.183, 7.984, 13.037], [3.116, 7.091, 19.177], [1.323, 3.976, 14.4], [7.037, 6.648, 12.305], [2.359, 10.074, 12.354], [9.101, 6.128, 17.832], [1.285, 9.912, 16.298], [8.785, 3.603, 17.927]]}, "structure_after_r2SCAN": {"cell_angstrom": [10.5, 10.5, 29.0], "elements": "O Si O O O O O O O O O O O Si Si Si O O Si Si O O O O Si Si O Si Si O Si O Si O O O O Si O Si Si O O O Si O O O O O Si O O O O O O O Si O Si O Si O O Si Si Si Si O O O Hf O O Hf Hf O O O O O O O O O O O O Hf O O O Hf O Hf O O O O O O Hf O Hf O O Hf Hf Hf O O Hf O O O Hf Hf O O O O Hf O Hf Hf O Hf O Hf O Hf O O Hf Hf O O O Hf O O O Hf O O O O V O Ga Ga O V Ga O O V O O O Ga O O O O V O", "tags": "011001110001000011001101111100011001001110000010100101100001111000110011111211222221112122211112112122211122112122221122112121221122211222111212111111111111111111111111", "positions_angstrom": [[9.02, 7.674, 5.906], [9.925, 1.165, 15.103], [3.238, 7.856, 10.708], [6.569, 7.898, 8.516], [5.704, 0.952, 7.557], [2.31, 6.187, 13.826], [2.987, 1.408, 14.602], [2.645, 1.641, 9.634], [7.184, 9.766, 5.968], [5.627, 4.313, 5.34], [6.888, 3.154, 7.224], [2.051, 4.221, 10.323], [9.786, 10.264, 5.865], [10.114, 6.482, 6.244], [3.222, 9.884, 6.186], [6.782, 3.162, 5.596], [9.316, 2.647, 15.429], [4.06, 8.108, 13.152], [4.653, 4.762, 6.605], [9.652, 3.538, 5.88], [5.605, 6.022, 10.183], [3.952, -0.446, 19.013], [3.261, 10.345, 7.738], [5.894, 2.665, 9.58], [5.965, 5.581, 11.693], [2.015, 7.809, 9.625], [1.7, 9.422, 9.505], [7.994, 7.944, 12.033], [9.175, 4.836, 8.502], [6.327, 1.685, 5.106], [5.993, 0.391, 6.034], [7.018, 10.152, 9.879], [3.552, 8.976, 11.859], [0.166, 2.249, 5.739], [3.303, 5.57, 6.181], [1.093, 9.304, 18.006], [5.41, 5.811, 7.571], [2.508, 6.942, 6.598], [6.345, 1.371, 11.805], [5.698, 2.719, 11.174], [7.715, 8.85, 9.201], [2.224, 7.022, 8.19], [3.272, 8.268, 6.106], [9.987, 6.098, 7.836], [8.67, 9.215, 6.396], [1.891, 0.118, 5.565], [8.392, 8.021, 10.442], [4.352, 3.371, 7.442], [0.387, 5.036, 12.234], [10.084, 5.055, 5.434], [0.534, 0.724, 6.268], [9.941, 4.546, 9.894], [1.067, 7.062, 5.886], [4.79, 9.864, 11.31], [6.463, 4.032, 11.746], [8.748, 9.251, 8.018], [8.274, 3.358, 5.024], [9.363, 3.619, 7.464], [5.638, 2.512, 8.031], [4.112, 2.875, 11.417], [6.335, 10.308, 11.348], [4.608, 6.492, 15.096], [0.751, 5.164, 10.62], [4.597, 10.316, 5.466], [0.81, 0.624, 7.898], [6.348, 6.304, 8.771], [2.592, 2.756, 10.845], [3.896, 6.594, 13.636], [2.168, 0.381, 8.787], [7.698, 5.417, 8.766], [7.15, 9.321, 12.359], [0.968, 6.743, 10.33], [2.252, 2.709, 16.19], [4.06, 4.945, 19.516], [5.984, 3.482, 17.702], [2.04, -0.024, 23.59], [5.561, 3.658, 19.692], [1.467, 5.676, 19.406], [3.789, 6.375, 24.022], [3.789, 9.182, 23.963], [7.288, 9.184, 23.97], [7.29, 1.126, 24.021], [3.789, 3.933, 23.968], [6.044, 8.606, 17.887], [7.356, 2.752, 20.378], [5.709, 6.238, 17.311], [9.029, 3.979, 22.014], [7.741, 7.621, 15.627], [9.038, 6.701, 22.207], [9.038, -0.021, 23.593], [5.538, 9.227, 22.009], [6.945, 0.607, 17.551], [4.63, 5.582, 12.629], [7.464, 2.254, 16.452], [3.156, 7.503, 17.785], [2.039, 5.227, 23.595], [0.148, 3.095, 20.298], [0.345, 8.351, 20.358], [9.028, 9.228, 22.009], [7.771, 0.068, 20.063], [7.287, 3.935, 23.976], [5.538, 3.979, 22.014], [5.54, -0.022, 23.594], [0.659, 0.833, 16.197], [6.061, -0.193, 19.19], [5.443, 9.712, 15.623], [3.789, 1.123, 24.02], [0.29, 2.564, 22.495], [2.151, 9.203, 19.832], [1.946, 3.894, 19.899], [2.037, 3.975, 22.012], [10.102, 5.685, 14.924], [3.791, 7.813, 22.492], [2.04, 1.448, 22.203], [5.539, 6.7, 22.209], [2.037, 9.224, 22.008], [4.518, 7.976, 16.549], [9.002, 9.083, 19.876], [0.287, 9.183, 23.96], [0.29, 6.375, 24.02], [3.529, 7.826, 20.392], [8.575, 8.642, 17.949], [0.29, 7.812, 22.491], [7.213, 5.185, 19.531], [7.289, 2.569, 22.498], [8.794, 3.901, 19.856], [7.291, 6.377, 24.023], [3.79, 2.564, 22.494], [1.987, 0.722, 19.732], [7.423, 9.43, 16.37], [0.291, 1.124, 24.02], [9.038, 5.229, 23.598], [5.542, 1.451, 22.209], [2.757, 9.139, 15.846], [5.527, 4.62, 16.133], [5.54, 5.228, 23.599], [9.039, 1.452, 22.207], [0.288, 3.933, 23.966], [8.526, 0.369, 15.496], [7.366, 6.843, 18.322], [2.29, 2.768, 18.249], [2.039, 6.698, 22.205], [3.623, 2.661, 20.378], [7.289, 7.818, 22.495], [5.84, 2.219, 15.317], [0.525, 4.029, 16.802], [1.631, 2.263, 11.99], [0.047, 8.587, 15.561], [9.403, 4.401, 16.654], [3.562, 1.216, 17.058], [4.564, 0.862, 15.472], [1.823, 0.914, 13.163], [7.588, 4.348, 15.856], [3.396, 1.345, 18.928], [9.323, 7.398, 14.746], [0.066, 0.801, 13.713], [5.233, 1.595, 19.233], [0.916, 5.136, 13.858], [7.561, 7.76, 20.186], [3.65, 4.008, 16.032], [9.256, 7.807, 13.0], [3.125, 6.448, 19.235], [1.366, 3.665, 14.402], [7.049, 6.623, 12.28], [2.357, 9.898, 12.344], [9.083, 5.761, 17.668], [1.204, 9.534, 16.356], [8.774, 3.185, 17.92]]}, "run_times": ["melt and quench of 2 cells with the learned potential PET-MAD, 64 runs (168 atoms): 2,579 to 6,578 s each on 4 vCPUs (AMD EPYC, Intel Xeon).", "r²SCAN relaxation, 128 runs (168 atoms): 126 to 1,663 s each on 16 vCPUs (AMD EPYC, Intel Xeon).", "HSE06 single point, 4 runs (168 atoms): 616 to 1,709 s each on 16 vCPUs (AMD EPYC, Intel Xeon)."]}